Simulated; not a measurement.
{"material": "amorphous Ga₂Zn₂O₅ on monolayer MoS₂", "family": "amorphous insulators on monolayer channels", "design": {"channel": "MoS2", "host": "Ga", "guest": "Zn", "share": 0.5, "nitrogen": 0}, "what": "one periodic stack of amorphous Ga₂Zn₂O₅ and monolayer MoS₂, with two interfaces", "formula": "Ga32Mo12Zn32H8O84S24", "method": "A stack is periodic, with one perfect trigonal prismatic sheet of 12 formula units between the two faces of a film of the insulator. The film was melted and quenched alone by the learned potential PET-MAD, with every mass set to 25 u, and four hydrogens on each face, which extra anions balance (two H₂O in an oxide). Restraints kept it within 21 Å, the anions apart, and each hydrogen on an anion near its face. That potential, with D3's dispersion, laid the sheet on the film and set the stack's height. Then r²SCAN+rVV10 relaxed its atoms for up to about eight steps at Γ, and r²SCAN at one other k-point lined up the sheet and the film's middle by the potentials at their atoms. The insulator's edges are medians over 6 cells of the glass alone, which PET-MAD quenched and r²SCAN relaxed. They are from PBE0 with 1/ε∞ of exact exchange, in one snapshot of PET-MAD's zero-point and 300 K vibrations. The sheet is cut from the 2H crystal, as r²SCAN+rVV10 relaxes that. Its edges are the free sheet's in HSE06, each moved as spin–orbit coupling moves r²SCAN's. The code is our DFT code, but for the crystal, the spin–orbit shifts and the glass's ε∞, which are VASP's.", "check_against_measurements": {"summary": "This method failed its check, against 20 barriers for holes by photoemission on MoS₂ and WS₂ of one or more layers. A change of insulator was 1.31 eV off (root mean square), where 0.5 was allowed and predicting no change gives 1.28. The values were 1.0 eV off, and the worst, one each of TiO₂ and ZnO, 2.5 eV. Three changes of channel on silica were 0.95 eV off, against 0.57. Six conduction edges by internal photoemission were from 0.4 eV too low to 1.4 eV too high. These figures are from before hydrogen was tethered to the anions in the melt. The channel's gap, which the barrier for electrons subtracts, is unchecked, as are the density, the permittivity and the bonds.", "properties": {}}, "caveats": ["The barriers rest on the dipoles of the film's faces, which the potential and the assumed amount of hydrogen set, and the standard errors leave that out. The potential feels no long-range field, and nothing keeps a film unpolarised. So a stack's barriers are for the film's middle, between faces whose own can differ by 2 eV. An insulator that is grown on a sheet may meet it quite differently, and its screening of the sheet's gap isn't included.", "A stack has a gap if r²SCAN gives it over 0.3 eV at its one k-point. The others are averaged in, and the mean is unsound if they are the majority.", "By our own rule, a cell is partly crystallised if its cations' strongest Bragg peak is over half a perfect crystal's. Glassy ones have 0.15 to 0.4 of it, and some lie between.", "The hybrid's gaps of these glasses can miss those of real films by about 2 eV either way. Silica's is 9.9 eV against a measured 8.9 (Afanas'ev and Stesmans, 2000).", "The quick quench leaves defects in some films, such as molecules of water, or silicon with under four anions."], "against_photoemission": "This very pair wasn't compared. In the check's ZnO on multilayer MoS₂, the barrier for holes is 2.50 eV below one group's measured value. This design may miss by another amount.", "this_stack": {"electron_barrier_ev": 0.324, "hole_barrier_ev": 1.446, "r2scan_gap_at_one_k_point_ev": 2.077}, "mean_of_all_stacks": {"electron_barrier_ev": 0.514, "hole_barrier_ev": 1.256, "percent_with_a_gap": 100.0}, "partly_crystallised": false, "strongest_bragg_peak_of_the_cations": 0.24, "closest_pair_across_without_hydrogen": {"atoms": "S–O", "angstrom": 2.85}, "hydrogens_on_no_anion": 0, "oxygens_with_two_or_more_hydrogens": 0, "quench_ps": 15.6, "structure_from_learned_potential": {"lattice_angstrom": [[11.0, 0.0, 0.0], [-5.5, 9.526, 0.0], [0.0, 0.0, 26.011]], "sites_fractional": [["Mo", 0.1796, 0.6596, 0.0537], ["S", 0.8463, 0.3261, 0.9943], ["S", 0.8454, 0.3265, 0.1141], ["Mo", 0.3468, 0.9929, 0.0541], ["S", 0.0126, 0.6597, 0.9944], ["S", 0.013, 0.6592, 0.1138], ["Mo", 0.1786, 0.1579, 0.0538], ["S", 0.8479, 0.828, 0.9943], ["S", 0.8466, 0.8272, 0.1135], ["Mo", 0.3468, 0.4926, 0.0535], ["S", 0.0124, 0.1602, 0.9946], ["S", 0.0135, 0.1605, 0.1143], ["Mo", 0.5127, 0.8263, 0.0539], ["S", 0.1797, 0.4916, 0.9944], ["S", 0.1804, 0.4943, 0.1134], ["Mo", 0.515, 0.3256, 0.0527], ["S", 0.18, 0.9914, 0.995], ["S", 0.1802, 0.9929, 0.1142], ["Mo", 0.6803, 0.6595, 0.0535], ["S", 0.3456, 0.3247, 0.9937], ["S", 0.3492, 0.3248, 0.1112], ["Mo", 0.8467, 0.9942, 0.0542], ["S", 0.5134, 0.6599, 0.9938], ["S", 0.513, 0.6591, 0.1134], ["Mo", 0.6792, 0.1598, 0.0539], ["S", 0.3463, 0.8264, 0.994], ["S", 0.3458, 0.8263, 0.1135], ["Mo", 0.8462, 0.4926, 0.0539], ["S", 0.5129, 0.1582, 0.9937], ["S", 0.5135, 0.1603, 0.1134], ["Mo", 0.0135, 0.826, 0.0543], ["S", 0.6811, 0.4936, 0.9936], ["S", 0.6795, 0.4923, 0.1131], ["Mo", 0.0122, 0.3259, 0.0544], ["S", 0.6799, 0.9933, 0.9942], ["S", 0.6791, 0.9935, 0.1139], ["O", 0.3009, 0.0209, 0.3738], ["Ga", 0.411, 0.8607, 0.714], ["Zn", 0.544, 0.8475, 0.8328], ["O", 0.5524, 0.3211, 0.6156], ["O", 0.2337, 0.6803, 0.4696], ["Zn", 0.0836, 0.6642, 0.2881], ["O", 0.1232, 0.7364, 0.5481], ["Ga", 0.2283, 0.692, 0.8312], ["Ga", 0.5202, 0.4499, 0.5812], ["O", 0.6524, 0.9228, 0.4254], ["O", 0.5099, 0.8999, 0.3241], ["O", 0.0735, 0.1673, 0.7368], ["O", 0.23, 0.8683, 0.2729], ["O", 0.8441, 0.888, 0.6983], ["O", 0.2371, 0.1386, 0.2815], ["O", 0.1437, 0.883, 0.4532], ["O", 0.9351, 0.6844, 0.6434], ["O", 0.8507, 0.3439, 0.8104], ["Zn", 0.4894, 0.1558, 0.5114], ["Ga", 0.9007, 0.5023, 0.6724], ["Zn", 0.1932, 0.8315, 0.3858], ["O", 0.4731, 0.4799, 0.8037], ["Zn", 0.3957, 0.6733, 0.5711], ["Ga", 0.9743, 0.5106, 0.4023], ["O", 0.6601, 0.4763, 0.3105], ["O", 0.2452, 0.6282, 0.2816], ["O", 0.5038, 0.701, 0.5005], ["Ga", 0.4341, 0.3717, 0.4606], ["Ga", 0.0977, 0.1172, 0.8371], ["O", 0.8473, 0.7016, 0.5124], ["Ga", 0.2098, 0.3621, 0.5722], ["O", 0.6613, 0.2908, 0.4369], ["Ga", 0.5823, 0.9021, 0.4955], ["O", 0.4579, 0.78, 0.222], ["Ga", 0.687, 0.2692, 0.6038], ["O", 0.4294, 0.0338, 0.7343], ["Ga", 0.3511, 0.6075, 0.457], ["O", 0.3213, 0.0124, 0.546], ["Ga", 0.223, 0.096, 0.5776], ["O", 0.2685, 0.0533, 0.6407], ["Zn", 0.9154, 0.1923, 0.7633], ["O", 0.377, 0.6942, 0.8687], ["Ga", 0.5647, 0.8086, 0.3707], ["O", 0.7646, 0.9346, 0.5174], ["O", 0.884, 0.8698, 0.418], ["O", 0.8771, 0.1901, 0.4478], ["O", 0.533, 0.0098, 0.8456], ["O", 0.1117, 0.6514, 0.364], ["Zn", 0.6648, 0.0967, 0.3159], ["O", 0.0485, 0.2501, 0.5268], ["Zn", 0.4826, 0.1033, 0.4126], ["Zn", 0.6909, 0.7308, 0.5334], ["Ga", 0.0936, 0.5722, 0.5193], ["O", 0.1634, 0.5139, 0.7978], ["O", 0.6507, 0.7853, 0.796], ["O", 0.585, 0.2892, 0.7975], ["Ga", 0.8514, 0.0216, 0.4134], ["Zn", 0.9484, 0.2536, 0.645], ["O", 0.9628, 0.3368, 0.7098], ["Zn", 0.212, 0.2939, 0.2735], ["O", 0.5633, 0.1903, 0.3413], ["O", 0.1034, 0.8872, 0.7348], ["Zn", 0.1258, 0.7969, 0.6763], ["O", 0.936, 0.7554, 0.3111], ["O", 0.7205, 0.0534, 0.7548], ["O", 0.4995, 0.8751, 0.5678], ["Ga", 0.697, 0.8836, 0.7333], ["O", 0.4028, 0.65, 0.3903], ["Ga", 0.2625, 0.8612, 0.4979], ["O", 0.8267, 0.0863, 0.6091], ["O", 0.5259, 0.4211, 0.3969], ["O", 0.2906, 0.4932, 0.7116], ["Zn", 0.9858, 0.7759, 0.8048], ["O", 0.8022, 0.6071, 0.8009], ["Zn", 0.3848, 0.1366, 0.3124], ["O", 0.0421, 0.3009, 0.287], ["O", 0.2979, 0.8026, 0.6573], ["O", 0.7365, 0.6828, 0.2256], ["Zn", 0.0966, 0.9442, 0.2733], ["O", 0.4563, 0.9655, 0.4711], ["O", 0.854, 0.3788, 0.3537], ["Ga", 0.0135, 0.3892, 0.8417], ["Zn", 0.7716, 0.7001, 0.6629], ["Ga", 0.7652, 0.428, 0.7786], ["Zn", 0.2273, 0.2844, 0.6917], ["O", 0.8263, 0.0675, 0.3458], ["O", 0.0944, 0.4182, 0.4027], ["Zn", 0.2372, 0.5345, 0.3469], ["Ga", 0.007, 0.9817, 0.7359], ["O", 0.3675, 0.4746, 0.3069], ["Ga", 0.6487, 0.6196, 0.7807], ["Ga", 0.0888, 0.2897, 0.4559], ["Zn", 0.6366, 0.9661, 0.6246], ["O", 0.3773, 0.1854, 0.4599], ["Zn", 0.8964, 0.097, 0.2677], ["Zn", 0.4655, 0.6032, 0.672], ["O", 0.9217, 0.5346, 0.2489], ["Ga", 0.4288, 0.3001, 0.7818], ["O", 0.3796, 0.7602, 0.7751], ["Ga", 0.8327, 0.7329, 0.3704], ["O", 0.3218, 0.2815, 0.5561], ["O", 0.9332, 0.4703, 0.4774], ["Zn", 0.2683, 0.9825, 0.7827], ["Ga", 0.127, 0.494, 0.7254], ["Zn", 0.3645, 0.5775, 0.24], ["O", 0.0871, 0.5464, 0.8845], ["O", 0.3977, 0.2828, 0.7112], ["Zn", 0.6049, 0.1265, 0.7827], ["O", 0.0368, 0.9875, 0.5525], ["Ga", 0.5283, 0.5205, 0.3399], ["O", 0.0671, 0.1359, 0.4203], ["O", 0.169, 0.8161, 0.8285], ["O", 0.9503, 0.9703, 0.2411], ["O", 0.9698, 0.9462, 0.8075], ["O", 0.7432, 0.4284, 0.7096], ["O", 0.0626, 0.6107, 0.7104], ["Ga", 0.4439, 0.1716, 0.6718], ["Ga", 0.3679, 0.8216, 0.2759], ["O", 0.6769, 0.2145, 0.5349], ["O", 0.3966, 0.5139, 0.6054], ["O", 0.135, 0.1103, 0.9046], ["O", 0.5639, 0.1044, 0.6401], ["O", 0.5733, 0.4609, 0.5096], ["O", 0.7642, 0.1601, 0.2526], ["Zn", 0.8919, 0.3534, 0.2614], ["Zn", 0.9497, 0.7224, 0.5731], ["Zn", 0.3655, 0.5634, 0.7828], ["O", 0.62, 0.6244, 0.7115], ["Zn", 0.9803, 0.879, 0.4825], ["O", 0.1233, 0.2579, 0.6291], ["Ga", 0.6815, 0.3777, 0.369], ["Ga", 0.7894, 0.2741, 0.477], ["O", 0.8252, 0.5744, 0.4035], ["O", 0.2675, 0.4001, 0.2084], ["Ga", 0.8053, 0.6011, 0.2686], ["O", 0.5529, 0.8318, 0.6836], ["O", 0.2737, 0.1508, 0.8101], ["O", 0.6683, 0.6374, 0.5978], ["O", 0.0108, 0.2251, 0.834], ["O", 0.2919, 0.4176, 0.4649], ["O", 0.6579, 0.7128, 0.3484], ["Zn", 0.3755, 0.9415, 0.6049], ["O", 0.8736, 0.3879, 0.6155], ["Zn", 0.7514, 0.5288, 0.4735], ["Zn", 0.9566, 0.269, 0.3555], ["O", 0.2015, 0.5235, 0.5562], ["Zn", 0.2009, 0.0774, 0.422], ["Ga", 0.9206, 0.0708, 0.5536], ["H", 0.7215, 0.6452, 0.1912], ["H", 0.8698, 0.8784, 0.2331], ["H", 0.5579, 0.8395, 0.2181], ["H", 0.3231, 0.3754, 0.1868], ["H", 0.0272, 0.5624, 0.9071], ["H", 0.5658, 0.0603, 0.8774], ["H", 0.3593, 0.6648, 0.9041], ["H", 0.2183, 0.1026, 0.9051]]}, "structure_after_r2scan": {"lattice_angstrom": [[11.0, 0.0, 0.0], [-5.5, 9.526, 0.0], [0.0, 0.0, 26.011]], "sites_fractional": [["Mo", 0.2522, 0.7032, 0.0544], ["S", 0.9181, 0.3679, 0.9948], ["S", 0.9183, 0.3687, 0.115], ["Mo", 0.4186, 0.0362, 0.0544], ["S", 0.0852, 0.7029, 0.9945], ["S", 0.0855, 0.7029, 0.1146], ["Mo", 0.2507, 0.2022, 0.0539], ["S", 0.9188, 0.8692, 0.9938], ["S", 0.9183, 0.869, 0.1141], ["Mo", 0.4187, 0.536, 0.054], ["S", 0.0847, 0.2036, 0.9942], ["S", 0.0839, 0.201, 0.1144], ["Mo", 0.585, 0.8694, 0.0542], ["S", 0.2517, 0.5358, 0.9945], ["S", 0.2526, 0.5368, 0.1144], ["Mo", 0.5858, 0.3687, 0.0535], ["S", 0.2522, 0.0358, 0.9946], ["S", 0.2514, 0.0362, 0.1144], ["Mo", 0.7524, 0.7026, 0.0538], ["S", 0.4181, 0.3688, 0.9937], ["S", 0.4201, 0.369, 0.113], ["Mo", 0.9185, 0.0357, 0.0539], ["S", 0.5853, 0.7029, 0.9938], ["S", 0.5856, 0.7025, 0.1136], ["Mo", 0.7516, 0.202, 0.0547], ["S", 0.4185, 0.8697, 0.9941], ["S", 0.4187, 0.8703, 0.1143], ["Mo", 0.9191, 0.5357, 0.0546], ["S", 0.5856, 0.2016, 0.994], ["S", 0.5851, 0.2028, 0.1144], ["Mo", 0.0848, 0.8692, 0.0543], ["S", 0.7532, 0.5359, 0.9938], ["S", 0.7516, 0.5351, 0.1139], ["Mo", 0.0851, 0.3687, 0.0549], ["S", 0.7516, 0.036, 0.9941], ["S", 0.7519, 0.0351, 0.1145], ["O", 0.283, 0.9794, 0.377], ["Ga", 0.3917, 0.8522, 0.7139], ["Zn", 0.5268, 0.8404, 0.8325], ["O", 0.5369, 0.317, 0.6159], ["O", 0.2147, 0.679, 0.465], ["Zn", 0.0952, 0.6877, 0.2846], ["O", 0.1071, 0.7255, 0.5494], ["Ga", 0.2114, 0.6846, 0.8311], ["Ga", 0.502, 0.4414, 0.5793], ["O", 0.6346, 0.9185, 0.4242], ["O", 0.5191, 0.8866, 0.3167], ["O", 0.0565, 0.1606, 0.7367], ["O", 0.2637, 0.8792, 0.2677], ["O", 0.8243, 0.8823, 0.6972], ["O", 0.2025, 0.1103, 0.2973], ["O", 0.1236, 0.8738, 0.4568], ["O", 0.9143, 0.6745, 0.6441], ["O", 0.8375, 0.3375, 0.8116], ["Zn", 0.4725, 0.1521, 0.5098], ["Ga", 0.8795, 0.4934, 0.6738], ["Zn", 0.1878, 0.7935, 0.4005], ["O", 0.4542, 0.4716, 0.8041], ["Zn", 0.3819, 0.6681, 0.5703], ["Ga", 0.9522, 0.4986, 0.3979], ["O", 0.6494, 0.4686, 0.3084], ["O", 0.234, 0.6178, 0.2767], ["O", 0.487, 0.695, 0.4987], ["Ga", 0.4179, 0.3598, 0.4576], ["Ga", 0.0755, 0.1006, 0.8387], ["O", 0.8312, 0.6931, 0.5125], ["Ga", 0.1944, 0.358, 0.571], ["O", 0.6447, 0.2732, 0.4336], ["Ga", 0.5654, 0.8957, 0.4951], ["O", 0.4563, 0.7409, 0.2177], ["Ga", 0.67, 0.2627, 0.6032], ["O", 0.4108, 0.0252, 0.7348], ["Ga", 0.3322, 0.5996, 0.456], ["O", 0.3073, 0.0119, 0.5481], ["Ga", 0.206, 0.0928, 0.5789], ["O", 0.2521, 0.0527, 0.6423], ["Zn", 0.8997, 0.186, 0.7647], ["O", 0.3599, 0.6886, 0.8692], ["Ga", 0.5515, 0.7983, 0.3706], ["O", 0.7472, 0.9284, 0.5173], ["O", 0.8623, 0.8605, 0.421], ["O", 0.8631, 0.1802, 0.4483], ["O", 0.515, 0.0018, 0.8465], ["O", 0.0923, 0.6367, 0.3589], ["Zn", 0.6542, 0.091, 0.3154], ["O", 0.0352, 0.2431, 0.5256], ["Zn", 0.4661, 0.0888, 0.4113], ["Zn", 0.6748, 0.7246, 0.5322], ["Ga", 0.0761, 0.5664, 0.5157], ["O", 0.1465, 0.5053, 0.7983], ["O", 0.628, 0.7734, 0.7951], ["O", 0.566, 0.28, 0.7999], ["Ga", 0.8349, 0.0143, 0.4129], ["Zn", 0.932, 0.2481, 0.6453], ["O", 0.9444, 0.3278, 0.7105], ["Zn", 0.1979, 0.2737, 0.2802], ["O", 0.5371, 0.1685, 0.3386], ["O", 0.084, 0.8794, 0.7346], ["Zn", 0.1058, 0.7871, 0.6766], ["O", 0.9188, 0.7579, 0.3135], ["O", 0.7043, 0.0469, 0.7567], ["O", 0.4832, 0.8685, 0.5685], ["Ga", 0.6793, 0.8778, 0.7338], ["O", 0.38, 0.6514, 0.3891], ["Ga", 0.2461, 0.8604, 0.502], ["O", 0.809, 0.0834, 0.6081], ["O", 0.5132, 0.4078, 0.3946], ["O", 0.2722, 0.4871, 0.7115], ["Zn", 0.9675, 0.7673, 0.8028], ["O", 0.7842, 0.5982, 0.8004], ["Zn", 0.3435, 0.0573, 0.3083], ["O", 0.035, 0.3012, 0.287], ["O", 0.2787, 0.7962, 0.6573], ["O", 0.724, 0.6826, 0.2266], ["Zn", 0.0398, 0.9428, 0.2862], ["O", 0.4388, 0.9585, 0.4737], ["O", 0.833, 0.3644, 0.3498], ["Ga", 0.9998, 0.3807, 0.843], ["Zn", 0.7518, 0.6943, 0.6616], ["Ga", 0.7464, 0.4172, 0.7802], ["Zn", 0.2107, 0.2773, 0.6916], ["O", 0.8162, 0.0616, 0.3447], ["O", 0.0753, 0.4093, 0.4023], ["Zn", 0.2183, 0.528, 0.3447], ["Ga", 0.9879, 0.9747, 0.7347], ["O", 0.3493, 0.4611, 0.3082], ["Ga", 0.6299, 0.6094, 0.78], ["Ga", 0.0757, 0.2793, 0.4546], ["Zn", 0.6205, 0.9588, 0.6253], ["O", 0.3576, 0.1731, 0.457], ["Zn", 0.8812, 0.1079, 0.2623], ["Zn", 0.4467, 0.592, 0.672], ["O", 0.9236, 0.5507, 0.2503], ["Ga", 0.4091, 0.2906, 0.7838], ["O", 0.36, 0.7523, 0.7753], ["Ga", 0.8153, 0.7224, 0.3745], ["O", 0.3067, 0.2772, 0.5556], ["O", 0.9135, 0.4614, 0.4757], ["Zn", 0.2492, 0.9739, 0.7825], ["Ga", 0.1079, 0.4857, 0.7261], ["Zn", 0.3315, 0.5406, 0.2372], ["O", 0.0726, 0.5365, 0.8865], ["O", 0.381, 0.2767, 0.713], ["Zn", 0.5835, 0.1166, 0.7826], ["O", 0.0198, 0.9837, 0.554], ["Ga", 0.5141, 0.5068, 0.3379], ["O", 0.0544, 0.1256, 0.4185], ["O", 0.149, 0.8065, 0.8287], ["O", 0.9214, 0.9709, 0.238], ["O", 0.9464, 0.9355, 0.8056], ["O", 0.7219, 0.4118, 0.7112], ["O", 0.042, 0.602, 0.7119], ["Ga", 0.4294, 0.1701, 0.6722], ["Ga", 0.3787, 0.804, 0.2693], ["O", 0.6602, 0.2109, 0.5341], ["O", 0.3792, 0.5087, 0.6046], ["O", 0.0925, 0.0565, 0.905], ["O", 0.5479, 0.0996, 0.6407], ["O", 0.5569, 0.447, 0.5075], ["O", 0.7548, 0.1759, 0.2528], ["Zn", 0.8841, 0.3668, 0.2677], ["Zn", 0.9284, 0.7055, 0.5734], ["Zn", 0.3496, 0.5575, 0.7824], ["O", 0.6018, 0.613, 0.7107], ["Zn", 0.964, 0.8766, 0.4851], ["O", 0.1084, 0.2562, 0.6286], ["Ga", 0.6549, 0.3547, 0.3656], ["Ga", 0.7729, 0.2639, 0.4761], ["O", 0.8123, 0.5647, 0.4031], ["O", 0.2568, 0.358, 0.2097], ["Ga", 0.7966, 0.6031, 0.2695], ["O", 0.5351, 0.8257, 0.6843], ["O", 0.253, 0.1405, 0.812], ["O", 0.6507, 0.6283, 0.5961], ["O", 0.9977, 0.2164, 0.8371], ["O", 0.279, 0.4102, 0.4605], ["O", 0.6404, 0.6968, 0.3516], ["Zn", 0.3626, 0.9395, 0.6065], ["O", 0.8562, 0.383, 0.6159], ["Zn", 0.7388, 0.52, 0.4735], ["Zn", 0.9468, 0.259, 0.355], ["O", 0.1931, 0.5187, 0.5474], ["Zn", 0.1837, 0.0574, 0.4163], ["Ga", 0.9037, 0.0663, 0.5534], ["H", 0.7165, 0.648, 0.192], ["H", 0.8406, 0.8787, 0.2302], ["H", 0.5569, 0.7791, 0.2189], ["H", 0.3263, 0.3405, 0.1942], ["H", 0.0081, 0.5511, 0.907], ["H", 0.5535, 0.0559, 0.8773], ["H", 0.342, 0.6567, 0.9044], ["H", 0.1598, 0.0248, 0.9039]]}, "definitions": "The barrier for holes is the channel's valence edge less the insulator's, and that for electrons is the insulator's conduction edge less the channel's. By our own rule, the glass's valence edge passes over one filled level for every 20 anions, which in oxides usually puts it 0.2 to 0.7 eV under the highest, and with nitrogen can put it further. Its conduction edge passes over up to as many empty levels that are spread over fewer than ten atoms.", "run_times": ["r²SCAN and HSE06 on the channel in our DFT code, 2 runs (3 to 12 atoms): 8 to 30 s each on 16 vCPUs (AMD EPYC, Intel Xeon).", "melt, quench and vibrations of the glass with PET-MAD, 6 runs (135 atoms): 3,164 to 4,138 s each on 4 vCPUs (AMD EPYC).", "r²SCAN relaxation of the glass in our DFT code, 6 runs (135 atoms): 243 to 547 s each on 16 vCPUs (AMD EPYC, Intel Xeon).", "levels of the glass in our DFT code, once with HSE06 and twice with dielectric-dependent PBE0, 6 runs (135 atoms): 527 to 1,126 s each on 16 vCPUs (AMD EPYC, Intel Xeon).", "melt and quench of the film with PET-MAD, 16 runs (156 atoms): 2,494 to 3,147 s each on 4 vCPUs (AMD EPYC, Intel Xeon).", "relaxation of the sheet on the film with PET-MAD and D3, 16 runs (192 atoms): 494 to 1,355 s each on 4 vCPUs (AMD EPYC, Intel Xeon).", "r²SCAN+rVV10 relaxation of the stack in our DFT code, 16 runs (192 atoms): 72 to 145 s each on 16 vCPUs (AMD EPYC, Intel Xeon)."]}